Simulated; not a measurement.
{"formula": "BaCaSn6", "space_group": "P-6m2", "property": "electric field gradients and quadrupole couplings", "method": {"name": "r²SCAN", "program": "dft", "known_error": "In our tests on 74 crystals, 83 quadrupole couplings of various elements lay typically 10% from the measured ones, and within 25% four times in five, though small ones can be far off."}, "notes": ["The gradients are for atoms at rest. Vzz is the tensor's principal value of largest size. A coupling is the size of eQVzz/h, for the isotope's tabulated quadrupole moment Q (Stone, IAEA, INDC(NDS)-0833, 2021). A site's number counts its element's sites in the structure's order.", "Spin–orbit coupling is left out, which can move the gradients at and beside Sn. In our tests it moved some heavy elements' by next to nothing, and Bi's in Bi₂Se₃ by over half.", "The remaining notes are on the crystal's structure and ground state.", "r²SCAN puts grey tin, the reference for Sn, about 0.1 eV per atom too far below white tin, the metal (against the real difference in Mehl et al., arXiv:2010.07168). So a metal's formation energy can be about 0.1 eV too high for each Sn atom, as our fit to measured intermetallics also finds, with a wide scatter. That changes its energy above the hull only where elemental Sn is a competing phase."], "caution": "Some of these results are doubtful; see the notes after them.", "values": {"sites": {"Ba": {"Vzz_1e21_V_per_m2": 3.27, "asymmetry": 0.0, "Vzz_axis": "along c", "isotope": "137Ba", "quadrupole_coupling_size_MHz": 18.7, "highest_NQR_line_MHz": 9.33}, "Ca": {"Vzz_1e21_V_per_m2": 0.57, "asymmetry": 0.0, "isotope": "43Ca", "quadrupole_coupling_size_MHz": 0.565, "highest_NQR_line_MHz": 0.121}, "Sn1": {"Vzz_1e21_V_per_m2": 5.77, "asymmetry": 0.89}, "Sn2": {"Vzz_1e21_V_per_m2": 6.44, "asymmetry": 0.09}}}, "structure": {"cell": {"a": 7.13, "c": 5.446}, "sites": [["Ba", "1a", 0, 0, 0], ["Ca", "1d", "1/3", "2/3", 0.5], ["Sn", "3j", 0.5197, 0.4803, 0], ["Sn", "3k", 0.8102, 0.1898, 0.5]], "relaxed_in": "r²SCAN", "starting_structure": "a calculated one from the Alexandria database"}, "ground_state": {"method": "r²SCAN", "program": "dft", "energy_above_hull_meV_per_atom": 97, "magnetic_order": "none"}, "notes_on_the_results": {"notes": ["At Ba, a coarser mesh of k-points changes the gradient by 5%.", "At Ca, Sn1 and Sn2, a coarser mesh of k-points may change the gradient by up to a quarter, or by 0.04 × 10²¹ V/m² where it is small.", "Where the asymmetry is near 1, Vzz's sign and axis say little."]}, "run_times": {"this_property": ["r²SCAN single point with electric field gradients (8 atoms, 2,160 k-points): 14 s on 16 vCPUs (AMD EPYC).", "r²SCAN single point with electric field gradients (8 atoms, 972 k-points): 37 s on 4 vCPUs (Intel Xeon).", "Together these used 6.2 vCPU-minutes."]}}